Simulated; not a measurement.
{"formula": "NbO2I", "space_group": "Pnma", "property": "phonon spectrum", "method": {"name": "harmonic phonons by finite displacements in r²SCAN+rVV10", "program": "The DFT code for the forces and phonopy 4.13 for the dynamical matrices, with our own scripts for the force constants, their interpolation and the sums", "known_error": "In our tests of r²SCAN on insulators without moments, the highest optical frequency at Γ, without any longitudinal shift, was typically 1.3% from the measured one (91 crystals) and the entropy at 298 K 1.2% (62), with nine in ten within about 6 and 4%, but one soft polar mode was 30% too low. Those tests had phonopy's usual interpolation, and not this one, which hasn't been tested against measurement. It's least sure for the softest sound waves, which it can make too stiff or too soft, and so for the displacements, above all in layers, chains or molecules."}, "notes": ["The force constants are from frozen waves at 8 distinct wavevectors, on a superlattice that is at least 7 Å across.", "The LO–TO splitting is from Born charges and ε∞ found by perturbation theory with r²SCAN.", "The optical frequencies at Γ are without the shift of the longitudinal modes.", "The sums over the modes are given whether or not the crystal survives to each temperature, and leave out anharmonicity and thermal expansion.", "An instability between the calculated wavevectors could be missed, as could a weak one to a uniform strain.", "The Debye temperature is that of a Debye spectrum with the same mean frequency, and can lie far from the usual one, which rests on the sound waves.", "Wavevectors q are in the reciprocal axes of the conventional cell.", "The values leave out spin–orbit coupling.", "The remaining notes are on the crystal's structure and ground state.", "The gap in r²SCAN+rVV10 is typically 20 to 30% too narrow, by our tests."], "caution": "Some of these results are doubtful; see the notes after them.", "values": {"has_imaginary_modes": false, "highest_frequency_cm-1": 937, "optical_frequencies_at_gamma_cm-1": [18, 20, 29, 45, 51, 57, 65, 79, 81, 90, 94, 100, 102, 120, 124, 173, 178, 178, 179, 209, 209, 230, 230, 233, 233, 236, 236, 265, 280, 291, 292, 336, 336, 519, 519, 582, 582, 614, 627, 631, 631, 645, 684, 765, 765], "highest_longitudinal_frequency_at_gamma_cm-1": 849, "frequencies_at_zone_boundary_cm-1": {"q = (1/2, 0, 0)": [12, 12, 13, 13, 20, 20, 48, 48, 61, 61, 80, 80, 92, 92, 101, 101, 122, 122, 178, 178, 179, 179, 209, 209, 230, 230, 233, 233, 236, 236, 280, 280, 292, 292, 336, 336, 519, 519, 582, 582, 627, 627, 631, 631, 684, 684, 765, 765], "q = (0, 0, 1/2)": [52, 52, 57, 57, 65, 65, 82, 82, 88, 88, 98, 98, 116, 116, 158, 158, 174, 174, 178, 178, 196, 196, 264, 264, 283, 283, 285, 285, 288, 288, 312, 312, 335, 335, 362, 362, 509, 509, 578, 578, 579, 579, 760, 760, 907, 907, 937, 937], "q = (1/2, 0, 1/2)": [52, 52, 57, 57, 65, 65, 83, 83, 88, 88, 98, 98, 116, 116, 158, 158, 174, 174, 178, 178, 196, 196, 264, 264, 283, 283, 285, 285, 288, 288, 312, 312, 335, 335, 362, 362, 509, 509, 578, 578, 579, 579, 760, 760, 907, 907, 937, 937], "q = (0, 1/2, 0)": [53, 53, 53, 53, 98, 98, 102, 102, 109, 109, 113, 113, 121, 121, 122, 122, 174, 174, 175, 175, 233, 233, 233, 233, 234, 234, 235, 235, 264, 264, 264, 264, 351, 351, 351, 351, 465, 465, 466, 466, 621, 621, 622, 622, 747, 747, 749, 749], "q = (1/2, 1/2, 0)": [53, 53, 53, 53, 99, 99, 99, 99, 111, 111, 111, 111, 121, 121, 121, 121, 175, 175, 175, 175, 233, 233, 233, 233, 234, 234, 234, 234, 264, 264, 264, 264, 351, 351, 351, 351, 466, 466, 466, 466, 622, 622, 622, 622, 748, 748, 748, 748], "q = (0, 1/2, 1/2)": [81, 81, 81, 81, 99, 99, 100, 100, 108, 108, 109, 109, 119, 119, 120, 120, 182, 182, 182, 182, 268, 268, 268, 268, 311, 311, 311, 311, 325, 325, 326, 326, 360, 360, 360, 360, 456, 456, 456, 456, 691, 691, 692, 692, 907, 907, 907, 907], "q = (1/2, 1/2, 1/2)": [81, 81, 81, 81, 99, 99, 99, 99, 109, 109, 109, 109, 120, 120, 120, 120, 182, 182, 182, 182, 268, 268, 268, 268, 311, 311, 311, 311, 326, 326, 326, 326, 360, 360, 360, 360, 456, 456, 456, 456, 692, 692, 692, 692, 907, 907, 907, 907]}, "dispersion_cm-1": {"(ζ, 0, 0)": {"ζ = 0": [0, 0, 0, 18, 20, 29, 45, 51, 57, 65, 79, 81, 90, 94, 100, 102, 120, 124, 178, 178, 178, 179, 209, 209, 230, 230, 233, 233, 236, 236, 280, 280, 292, 292, 336, 336, 519, 519, 582, 582, 627, 627, 631, 631, 684, 684, 765, 765], "ζ = 1/4*": [6, 7, 11, 16, 18, 27, 46, 50, 58, 64, 79, 81, 91, 94, 100, 102, 121, 124, 178, 178, 178, 179, 209, 209, 230, 230, 233, 233, 236, 236, 280, 280, 292, 292, 336, 336, 519, 519, 582, 582, 627, 627, 631, 631, 684, 684, 765, 765], "ζ = 1/2": [12, 12, 13, 13, 20, 20, 48, 48, 61, 61, 80, 80, 92, 92, 101, 101, 122, 122, 178, 178, 179, 179, 209, 209, 230, 230, 233, 233, 236, 236, 280, 280, 292, 292, 336, 336, 519, 519, 582, 582, 627, 627, 631, 631, 684, 684, 765, 765]}, "(0, ζ, 0)": {"ζ = 0": [0, 0, 0, 18, 20, 29, 45, 51, 57, 65, 79, 81, 94, 100, 102, 105, 120, 124, 173, 178, 178, 179, 209, 209, 230, 230, 233, 236, 236, 265, 280, 281, 291, 292, 336, 336, 519, 582, 582, 614, 627, 627, 631, 631, 645, 684, 765, 765], "ζ = 1/4*": [47, 50, 51, 54, 63, 64, 88, 88, 88, 90, 94, 99, 100, 103, 132, 132, 158, 158, 167, 171, 218, 219, 220, 220, 237, 237, 239, 240, 266, 272, 283, 283, 303, 308, 324, 324, 497, 502, 542, 546, 626, 626, 627, 627, 703, 708, 775, 776], "ζ = 1/2": [53, 53, 53, 53, 98, 98, 102, 102, 109, 109, 113, 113, 121, 121, 122, 122, 174, 174, 175, 175, 233, 233, 233, 233, 234, 234, 235, 235, 264, 264, 264, 264, 351, 351, 351, 351, 465, 465, 466, 466, 621, 621, 622, 622, 747, 747, 749, 749]}, "(0, 0, ζ)": {"ζ = 0": [0, 0, 0, 18, 20, 29, 45, 51, 57, 65, 79, 81, 90, 94, 100, 102, 120, 124, 173, 178, 178, 179, 209, 209, 230, 230, 233, 233, 236, 236, 265, 281, 291, 326, 336, 336, 519, 519, 582, 582, 614, 631, 631, 645, 682, 765, 765, 849], "ζ = 1/4*": [41, 42, 43, 46, 62, 67, 72, 75, 77, 77, 95, 96, 108, 115, 151, 153, 173, 176, 178, 178, 186, 187, 242, 243, 255, 257, 257, 257, 262, 262, 274, 279, 295, 304, 352, 352, 514, 514, 578, 579, 586, 589, 762, 762, 805, 818, 872, 903], "ζ = 1/2": [52, 52, 57, 57, 65, 65, 82, 82, 88, 88, 98, 98, 116, 116, 158, 158, 174, 174, 178, 178, 196, 196, 264, 264, 283, 283, 285, 285, 288, 288, 312, 312, 335, 335, 362, 362, 509, 509, 578, 578, 579, 579, 760, 760, 907, 907, 937, 937]}}, "density_of_states": {"bin_width_cm-1": 50, "percent_of_modes": [2, 17, 13, 11, 9, 14, 7, 3, 0, 4, 2, 2, 3, 2, 2, 3, 1, 2, 2]}, "mean_frequency_cm-1": 306, "mean_frequency_by_element_cm-1": {"Nb": 246, "O": 442, "I": 92}, "debye_temperature_of_the_mean_frequency_K": 586, "widest_gap_cm-1": 81, "branch_groups": [{"branches": 36, "range_cm-1": [0, 372], "kinetic_energy_percent": {"O": 36, "I": 33, "Nb": 31}}, {"branches": 12, "range_cm-1": [453, 937], "kinetic_energy_percent": {"O": 93}}], "zero_point_energy_meV_per_atom": 56.8, "vibrational_free_energy_meV_per_atom": {"50 K": 56, "100 K": 53, "200 K": 39, "298 K": 17, "600 K": -90, "1000 K": -288}, "vibrational_entropy_J_per_K_mol_atoms": {"50 K": 2.9, "100 K": 8.5, "200 K": 18.3, "298 K": 25.8, "600 K": 41.1, "1000 K": 53.4}, "isochoric_heat_capacity_J_per_K_mol_atoms": {"50 K": 5.3, "100 K": 11.1, "200 K": 17.2, "298 K": 20.1, "600 K": 23.4, "1000 K": 24.3}, "isochoric_specific_heat_at_298_K_J_per_g_K": 0.32, "mean_on_site_force_constant_N_per_m": {"Nb": 441, "O": 238, "I": 74}, "rms_displacement_along_one_axis_at_298_K_Å": {"Nb": 0.069, "O": 0.094, "I": 0.101}, "rms_displacement_along_one_axis_at_0_K_Å": {"Nb": 0.032, "O": 0.059, "I": 0.041}, "rms_displacement_by_axis_at_298_K_Å": {"Nb": {"a": 0.081, "b": 0.063, "c": 0.06}, "O": {"a": 0.101, "b": 0.087, "c": 0.095}, "I": {"a": 0.092, "b": 0.096, "c": 0.114}}}, "structure": {"cell": {"a": 20.953, "b": 3.763, "c": 3.917}, "sites": [["Nb", "4c", 0.0662, 0.25, 0.0473], ["O", "4c", 0.0723, 0.25, 0.5041], ["O", "4c", 0.4679, 0.25, 0.4948], ["I", "4c", 0.3251, 0.25, 0.4984]], "relaxed_in": "r²SCAN+rVV10", "starting_structure": "a calculated one from the Materials Project"}, "ground_state": {"method": "r²SCAN+rVV10", "program": "dft", "energy_above_hull_meV_per_atom": 0, "magnetic_order": "none"}, "notes_on_the_results": {"notes": ["For the interpolation, each force constant, apart from the dipoles' part, which is summed by Ewald's method, is shared among its pair's periodic images, with weights that fall as the seventh power of their distance, and the shares are then adjusted to meet Born and Huang's conditions of rotational invariance and zero stress. That leaves the modes at the superlattice's own wavevectors as they were calculated.", "The zone's boundary is listed only where a wave doubles the cell. The softest mode there has 49% of its kinetic energy on I, 38% on Nb and 13% on O, and moves the atoms mostly along c.", "The displacements are rough, since they rest on long waves that slide layers, chains or molecules past one another.", "The dispersion's lines are in the reciprocal axes of the conventional cell, and run from Γ up to the wave that doubles the primitive cell. A point with * is interpolated, which is least sure for the lowest branches, and can make a real mode imaginary, or an imaginary one real. At ζ = 0 the longitudinal modes have their shift for that direction. On a superlattice under 10 Å across, a low mode with * can be off by half or more, as one was in our test of HfVGe."]}, "run_times": {"this_property": ["r²SCAN+rVV10 single point (16 atoms, 128 k-points): 28 s on 4 vCPUs (AMD EPYC).", "r²SCAN+rVV10 single point, 64 runs: from 15 s (16 atoms, 128 k-points) to 57 s (32 atoms, 64 k-points) on 16 vCPUs (AMD EPYC), summing to 34 min.", "r²SCAN DFPT permittivity and Born charges with their ground state (16 atoms, 64 k-points, further k-points of its own for the field's response): 74 s on 16 vCPUs (AMD EPYC).", "phonopy, phonon spectrum and thermal properties from given force constants (16 atoms): 4 s on 4 vCPUs (AMD EPYC).", "phonopy, phonon spectrum and thermal properties from given force constants (16 atoms): 25 s on 1 vCPU (Intel Xeon).", "phonopy, phonon density of states from given force constants (16 atoms): 6 s on 1 vCPU (Intel Xeon).", "phonopy, phonon dispersion from given force constants (16 atoms): 1 s on 1 vCPU (Intel Xeon).", "Together these used 9.3 vCPU-hours."]}}